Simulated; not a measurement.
{"formula": "Ni5ZnGa2", "space_group": "I4/mmm", "property": "plasma frequency and Fermi velocity", "method": {"name": "r²SCAN", "program": "The DFT code and BoltzTraP2 26.3.1", "known_error": "In our tests on 28 metals, its plasma frequencies missed the measured ones by 13% in the median and were mostly too high, most of all in the magnets Fe and FeSn, at 1.7 and 2.6 times the measured."}, "notes": ["BoltzTraP2 interpolated the bands from 210 irreducible k-points. The sums over the Fermi surface are at 300 K, without spin–orbit coupling. The plasma frequency is Drude's, unscreened. All electrons are taken to have one mean free path λ, which isn't calculated. Correlations that make electrons heavier are left out."], "structure": {"cell": {"a": 4.13, "c": 10.713}, "sites": [["Ni", "2a", 0, 0, 0], ["Ni", "8g", 0, 0.5, 0.1251], ["Zn", "2b", 0, 0, 0.5], ["Ga", "4e", 0, 0, 0.2438]], "relaxed_in": "r²SCAN", "starting_structure": "a calculated one from the Alexandria database"}, "values": {"plasma_frequency_eV": 5.02, "rms_fermi_velocity_1e5_m_per_s": 4.67, "resistivity_times_mean_free_path_1e-16_ohm_m2": 9.41, "lowest_plasma_frequency_eV": 3.94, "highest_plasma_frequency_eV": 5.49, "resistivity_times_mean_free_path_along_best_axis_1e-16_ohm_m2": 7.69, "resistivity_times_mean_free_path_along_worst_axis_1e-16_ohm_m2": 17.1}, "ground_state": {"method": "r²SCAN", "program": "dft", "energy_above_hull_meV_per_atom": 67, "magnetic_order": "none"}, "notes_on_the_results": {"notes": ["The plasma frequency is 5.49 eV in the ab plane and 3.94 along c, with a root mean square of 5.02. On their own k-mesh, these sums have 0.51 states per eV and atom at the Fermi level.", "The resistivity times λ is 7.69 × 10⁻¹⁶ Ω m² in the ab plane and 17.1 along c, with a harmonic mean of 9.41.", "The remaining notes are on the crystal's structure and ground state.", "The crystal lies 67 meV per atom above another structure of this formula, one built by analogy with a form of Ni₅Ga₂Al, in space group Cmmm."]}, "run_times": {"this_property": ["r²SCAN single point with band energies, 2 runs (8 atoms, 512 k-points): 13 s (bands at 89 k-points) and 21 s (bands at 210 k-points) on 4 vCPUs (AMD EPYC).", "r²SCAN single point with band energies (8 atoms, 512 k-points, bands at 320 k-points): 9 s on 16 vCPUs (AMD EPYC).", "BoltzTraP2, band interpolation and Boltzmann transport, 2 runs (8 atoms, 6 bands): 6 s (89 irreducible k-points) and 7 s (210 irreducible k-points) on 4 vCPUs (Intel Xeon).", "Together these used 5.5 vCPU-minutes."]}}